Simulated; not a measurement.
{"formula": "TiTeSe4", "space_group": "P2/m", "property": "effective masses", "method": {"name": "r²SCAN+rVV10 without spin–orbit coupling or phonons, as the bare bands' conductivity masses, averaged over each edge's carriers at 300 K", "program": "The DFT code and BoltzTraP2 26.3.1"}, "notes": ["The layers lie in the bc plane.", "A carrier's mass is the harmonic mean over directions.", "The distance to the next band is the least at one k-point, among the states within 0.1 eV of the edge.", "Spin–orbit coupling on its heavy atoms can change the masses markedly.", "Coordinates of k are in the reciprocal axes of the conventional cell."], "caution": "Some of these results are doubtful; see the notes after them.", "structure": {"cell": {"a": 6.051, "b": 3.739, "c": 6.671, "beta": 91.21}, "sites": [["Ti", "1a", 0, 0, 0], ["Te", "1f", 0, 0.5, 0.5], ["Se", "2m", 0.2588, 0, 0.3105], ["Se", "2n", 0.246, 0.5, 0.8522]], "relaxed_in": "r²SCAN+rVV10", "starting_structure": "a calculated one from the Alexandria database"}, "values": {"electron_mass_mₑ": 0.81, "electron_masses_by_direction_mₑ": {"along b": 0.41, "at 3° from c": 0.82, "at 3° from the normal to the bc plane": 13}, "electron_mass_within_layers_mₑ": 0.55, "electron_density_of_states_mass_mₑ": 3.3, "effective_density_of_conduction_states_at_300_K_per_cm3": 1.5e+20, "conduction_bottom_at": "zone-boundary point k = (0, 0.5, 0)", "distance_to_the_next_conduction_band_eV": 0.0, "hole_mass_mₑ": 0.2, "hole_masses_by_direction_mₑ": {"at 4° from c": 0.1, "along b": 0.28, "at 4° from the normal to the bc plane": 0.71}, "hole_mass_within_layers_mₑ": 0.15, "hole_density_of_states_mass_mₑ": 0.23, "effective_density_of_valence_states_at_300_K_per_cm3": 2.9e+18, "valence_top_at": "zone-boundary point k = (0, 0, 0.5)", "distance_to_the_next_valence_band_eV": 0.55}, "ground_state": {"method": "r²SCAN+rVV10", "program": "dft", "energy_above_hull_meV_per_atom": 27, "magnetic_order": "none"}, "notes_on_the_results": {"notes": ["The gap of these bands, 0.24 eV, is well under HSE06's with spin–orbit coupling, 0.45, so a light band's mass is probably too light.", "The remaining notes are on the crystal's structure and ground state.", "In r²SCAN+rVV10, a gap as narrow as this crystal's is often half the real one, or less."], "on_the_method": {"known_error": "These bands' gap is far from HSE06's, which our tests don't cover, and a light band's mass can then be off by a factor of two or more."}}, "run_times": {"this_property": ["r²SCAN+rVV10 single point with band energies (6 atoms, 144 k-points, bands at 99 k-points): 15 s on 4 vCPUs (AMD EPYC).", "r²SCAN+rVV10 single point with band energies, 4 runs (6 atoms, 144 k-points): from 6 s (bands at 292 k-points) to 12 s (bands at 320 k-points) on 16 vCPUs (AMD EPYC), summing to 38 s.", "BoltzTraP2, band interpolation and Boltzmann transport (6 atoms, 4 bands, 605 irreducible k-points): 8 s on 4 vCPUs (AMD EPYC).", "Together these used 12 vCPU-minutes."]}}